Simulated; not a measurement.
{"formula": "CsNpAu2Sb2", "space_group": "P-3m1", "property": "magnetic ground state among collinear orders", "method": {"name": "r²SCAN+rVV10", "program": "dft", "known_error": "On compounds of Ce, Yb and the actinides in our tests, it told rightly whether a magnet has a net moment or is an antiferromagnet in 29 of 41, and gave moments to 30 of 43 that have no magnetic order."}, "notes": ["The moments are spins alone, and a site's is that within a sphere whose radius is about 0.4 of its atom's shortest bond.", "The values with spin–orbit coupling rest on a further run, with no atom moved and the spins started along c. All the others leave it out. A small change in an actinide's spin doesn't show that the coupling matters little.", "The polarisation is averaged over about 0.1 eV.", "A partly filled 5f shell has several states in r²SCAN, and a calculation can end in one that is up to 0.1 eV per atom above the lowest, with another gap and another ranking of the magnetic orders. In our tests, r²SCAN's volumes for metals with moments on uranium, plutonium or americium ran from 6% too small to 15% too large.", "The moments on neptunium are the spins alone, without the orbital moment, which opposes the spin and is usually as large or larger. The real moments on neptunium, and their order, may be quite different, and in many such metals they vanish.", "DFT can miss strong correlation in the 5f bands of neptunium, so the real states at the Fermi level may be quite different.", "r²SCAN+rVV10 can give a metal moments that are too large, or that the real one lacks, and can choose the wrong order."], "caution": "Some of these results are doubtful; see the notes after them.", "structure": {"cell": {"a": 4.667, "c": 9.732}, "sites": [["Cs", "1a", 0, 0, 0], ["Np", "1b", 0, 0, 0.5], ["Au", "2d", "1/3", "2/3", 0.3225], ["Sb", "2d", "1/3", "2/3", 0.7125]], "relaxed_in": "r²SCAN+rVV10", "starting_structure": "a calculated one from the Alexandria database"}, "values": {"magnetic_order": "ferromagnetic", "kind_of_order_is_decided_in_this_method": false, "net_moment_μB_per_formula_unit": 4.06, "magnetisation_T": 0.26, "site_moments_μB": {"Np": 3.85}, "spin_polarisation_at_fermi_level_percent": 57, "with_spin_orbit": {"sizes_of_spin_moments_μB": {"Np": 3.7}, "net_spin_moment_μB_per_formula_unit": 3.93}, "without_it_on_the_same_k_points": {"sizes_of_spin_moments_μB": {"Np": 3.85}, "net_spin_moment_μB_per_formula_unit": 4.05}, "list_of_orders": [{"order": "spins opposed in 1/3 of the Np–Np pairs at 4.67 Å and none at 9.73 Å", "energy_meV_per_magnetic_atom": -0.1}, {"order": "parallel spins", "energy_meV_per_magnetic_atom": 0}, {"order": "spins opposed in 2/3 of the Np–Np pairs at 4.67 Å and all at 9.73 Å", "energy_meV_per_magnetic_atom": 3.1}, {"order": "spins opposed in 2/3 of the Np–Np pairs at 4.67 Å and none at 9.73 Å", "energy_meV_per_magnetic_atom": 3.2}]}, "ground_state": {"method": "r²SCAN+rVV10", "program": "dft", "energy_above_hull_meV_per_atom": 0}, "notes_on_the_results": {"notes": ["Spin–orbit coupling's changes are from two runs, with it and without it. The run without it is a repeat from larger moments, since a first one ended in another state. The run without it has the ground state's energy to within 3 meV per atom, and no repeat with it ended clearly lower, though a few starts can't rule out a lower state.", "By their coarse meshes of k-points, the list's energies can be several meV off.", "The magnetic order is undecided, since the lowest states are too close to rank with confidence. One of them has opposed spins and no net moment, and the values are for another.", "This is the lowest state found from five collinear starts. The list's distances and energies, per Np, are from rougher runs with fewer k-points, on the structure relaxed from parallel spins. With the full k-points, and relaxed only where that promised a gain, the best other state of short period (spins opposed in 2/3 of the pairs at 4.67 Å and all at 9.73 Å) lies 4.0 meV per Np higher. An order that turns over less often, as with two layers up and two down, or unevenly, as with one spin in four, lies closer to parallel spins, at +1.5 meV per Np with the full k-points, but isn't counted as the best other state. The list leaves out further states, from +148 up."]}}